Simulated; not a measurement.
{"formula": "Sc2WMoC3", "space_group": "Cm", "property": "Bader charges", "method": {"name": "r²SCAN, with Bader's analysis of the density", "program": "our DFT code", "known_error": "In our tests on over 100 crystals, our DFT code's and VASP's mean charges of an element differed by 0.01 e in the median, and by about 0.3 e at most, in perchlorates, where our DFT code's match a calculation with all the electrons."}, "notes": ["Sites are numbered by element in the order of the structure's list, and are given only where an element's atoms differ by 0.05 e or more.", "A Bader charge is not an oxidation state: in a salt it's usually smaller, and in an alloy it also counts how the atoms share the space.", "Our own script averages the atoms' charges, and gives any maximum of the density on a bond between two like atoms of a non-metal or metalloid to those atoms.", "Electrons between the atoms, as in an electride, count as an atom's unless the density has a maximum there.", "The values leave out spin–orbit coupling."], "structure": {"cell": {"a": 10.96, "b": 3.192, "c": 5.464, "beta": 108.07}, "sites": [["Sc", "2a", 0, 0, 0], ["Sc", "2a", 0.2322, 0, 0.6871], ["W", "2a", 0.4665, 0, 0.5065], ["Mo", "2a", 0.7648, 0, 0.1743], ["C", "2a", 0.3705, 0, 0.0991], ["C", "2a", 0.6159, 0, 0.8395], ["C", "2a", 0.8639, 0, 0.5858]], "relaxed_in": "r²SCAN", "starting_structure": "a calculated one from the Open Quantum Materials Database"}, "values": {"mean_charges_e": {"Sc": 1.68, "W": 1.02, "Mo": 0.91, "C": -1.76}, "charges_of_unlike_sites_e": {"C1": -1.72, "C2": -1.79, "C3": -1.76}, "mean_basin_volumes_Å3": {"Sc": 9.9, "W": 17.0, "Mo": 16.2, "C": 12.6}}, "ground_state": {"method": "r²SCAN", "program": "our DFT code", "energy_above_hull_meV_per_atom": 0, "magnetic_order": "none"}, "run_times": {"this_property": ["Our DFT code, r²SCAN single point with Bader charges (7 atoms, 972 k-points): 40 s on 4 vCPUs (AMD EPYC)."]}}